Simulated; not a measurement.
{"formula": "La3Ga2CrO9", "space_group": "P-3m1", "property": "effective masses", "method": {"name": "r²SCAN+U without spin–orbit coupling or phonons, as the bare bands' conductivity masses, averaged over each edge's carriers at 300 K", "program": "The DFT code and BoltzTraP2 26.3.1"}, "notes": ["A carrier's mass is the harmonic mean over directions.", "The distance to the next band is the least at one k-point, among the states within 0.1 eV of the edge.", "The masses are averaged over magnetic domains.", "The moments are held in their order, which a real crystal may have lost at 300 K. Another order, even of nearly the same energy, can halve or double a heavy mass.", "These masses can depend strongly on the U, and with the same U two codes differed by a quarter in one of our tests. Real carriers in such a crystal may hop as small polarons, which are left out.", "The remaining notes are on the crystal's structure and ground state.", "In our tests on oxides, the gap in r²SCAN with a U missed measured ones by 0.5 eV on average, and was about as often too wide as too narrow.", "r²SCAN+U can choose the wrong magnetic order, or give one to a crystal that really has none."], "caution": "Some of these results are doubtful; see the notes after them.", "structure": {"cell": {"a": 5.485, "c": 6.718}, "sites": [["La", "1a", 0, 0, 0], ["La", "2d", "1/3", "2/3", 0.3347], ["Ga", "2d", "1/3", "2/3", 0.8342], ["Cr", "1b", 0, 0, 0.5], ["O", "3e", 0.5, 0, 0], ["O", "6i", 0.1671, 0.8329, 0.6671]], "relaxed_in": "r²SCAN+U (U = 1 eV on Cr)", "starting_structure": "a calculated one from the Alexandria database"}, "values": {"electron_mass_mₑ": 0.66, "electron_density_of_states_mass_mₑ": 1.0, "effective_density_of_conduction_states_at_300_K_per_cm3": 2.5e+19, "distance_to_the_next_conduction_band_of_its_spin_eV": 0.0, "hole_mass_mₑ": 4.4, "hole_masses_by_direction_mₑ": {"in the ab plane": 4.1, "along c": 5.2}, "hole_density_of_states_mass_mₑ": 5.5, "effective_density_of_valence_states_at_300_K_per_cm3": 3.3e+20, "distance_to_the_next_valence_band_of_its_spin_eV": 0.05}, "ground_state": {"method": "r²SCAN+U", "program": "dft", "energy_above_hull_meV_per_atom": 42, "magnetic_order": "antiferromagnetic"}, "notes_on_the_results": {"notes": ["Two bands of one spin meet at the conduction bottom, to within 5 meV.", "The magnetic cell is twice as large as the crystal's primitive cell. That folds the bands, so the next band can be the same one, brought from another wavevector."], "on_the_method": {"known_error": "We have no test on magnets or on bands as narrow as its holes', whose masses depend strongly on the functional and the U, and whose real carriers often hop as small polarons."}}, "run_times": {"this_property": ["r²SCAN+U single point with band energies, 5 runs (30 atoms, 144 k-points, spin-polarised): from 55 s (bands at 50 k-points) to 2.6 min (bands at 320 k-points) on 16 vCPUs (AMD EPYC), summing to 10 min.", "BoltzTraP2, band interpolation and Boltzmann transport (30 atoms, 14 bands, 559 irreducible k-points): 6 s on 4 vCPUs (Intel Xeon).", "Together these used 2.8 vCPU-hours."]}}